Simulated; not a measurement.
{"formula": "Fe6CoGe", "space_group": "P4/mmm", "property": "phonon-limited electrical resistivity", "method": {"name": "Harmonic phonons and their coupling to each spin's electrons by linear response in PBEsol, without spin–orbit coupling, and then the Boltzmann equation with the spins held in the ground state's order, whose result our own script scales to the converged plasma energies", "program": "dft", "known_error": "It leaves out magnons and disorder of the spins, and in our tests it gave 0.24 to 0.79 times the measured resistivities of seven magnets that are ordered at 300 K, and Fe's current a polarisation of 21%, against 77% measured in a film (arXiv:2412.20531)."}, "notes": ["The mesh of phonons stands for a supercell 11 Å wide.", "The resistivity that is given without an axis is the inverse of the conductivity's mean over directions, any mean free path is a mean too, and each plasma energy a root mean square.", "The current is shared between the spins by Ziman's formula, as if only phonons scattered, and no collision flipped a spin.", "Magnons and disorder of the spins are left out. They add to the resistivity and mix the two spins' currents, the more so the nearer the ordering temperature is, which isn't calculated here.", "A magnet's phonons are interpolated plainly, with no correction from the mesh for the Fermi surface, which can put λ a fifth or more off.", "These numbers are for spins that are held in order, which can itself make directions differ. If the real crystal orders only below 300 K, or not at all, then at 300 K its current isn't polarised, and any disordered moments may scatter more than the phonons do.", "It's in PBEsol since we don't run r²SCAN's linear response on magnets.", "The remaining notes are on the crystal's structure and ground state.", "r²SCAN puts the magnetic metals Cr, Fe and Co too low in energy beside many of their compounds, so one that has been made can seem unstable, most of all where that element is among its competing phases.", "r²SCAN can give a metal moments that are too large, or that the real one lacks, and can choose the wrong order."], "caution": "Some of these results are doubtful; see the notes after them.", "values": {"resistivity_300K_microohm_cm": 11, "resistivity_by_axis_300K_microohm_cm": {"a": 12, "c": 10}, "current_weighted_mean_free_path_300K_nm": 14, "currents_spin_polarisation_towards_the_majority_percent": 82, "largest_size_of_that_polarisation_along_any_direction_percent": 83, "carriers_by_spin": {"majority": {"plasma_energy_eV": 3.6, "states_at_fermi_level_per_eV_per_atom": 0.3, "electron_phonon_coupling_lambda": 0.16, "transport_electron_phonon_coupling": 0.16}, "minority": {"plasma_energy_eV": 2.3, "states_at_fermi_level_per_eV_per_atom": 0.69, "electron_phonon_coupling_lambda": 0.59, "transport_electron_phonon_coupling": 0.61}}}, "structure": {"cell": {"a": 4.065, "c": 5.759}, "sites": [["Fe", "1a", 0, 0, 0], ["Fe", "1d", 0.5, 0.5, 0.5], ["Fe", "4i", 0, 0.5, 0.2599], ["Co", "1b", 0, 0, 0.5], ["Ge", "1c", 0.5, 0.5, 0]], "relaxed_in": "r²SCAN", "starting_structure": "a calculated one from the Open Quantum Materials Database"}, "ground_state": {"method": "r²SCAN", "program": "dft", "energy_above_hull_meV_per_atom": 31, "magnetic_order": "ferromagnetic"}, "notes_on_the_results": {"notes": ["The values aren't for the structure given, but for the one to which it relaxes again in PBEsol, where its volume is 6.0% smaller. The moments within its atoms' spheres are 18% below the ground state's, and its net moment is 14.90 μB per formula unit, against the ground state's 17.77.", "Any mean free path isn't scaled to the converged plasma energies, and its convergence wasn't checked. With an eighth of the points on the mesh for the Fermi surface, the resistivity differs by up to 4%. For any spin that carries much of the current, the full mesh's density of states is within 3% of the converged one. The phonons' own mesh wasn't refined. At q = (0.5, 0, 0), q = (0.5, 0, 0.5), q = (0.5, 0.5, 0) and q = (0.5, 0.5, 0.5) in the reciprocal axes of the cell that is given, where a distortion would double the primitive cell, the phonons are merely interpolated, so an instability there could be missed."]}, "run_times": {"this_property": ["PBEsol single point, 2 runs (8 atoms, spin-polarised): 4 s (96 k-points) and 19 s (972 k-points) on 4 vCPUs.", "PBEsol relaxation (8 atoms, 392 k-points, spin-polarised, 7 steps): 22 s on 4 vCPUs (Intel Xeon).", "PBEsol DFPT electron–phonon coupling with its ground state and Boltzmann resistivity (8 atoms, 486 k-points, 18-point q-mesh, 9,216-point fine k- and q-mesh, spin-polarised): 33 min on 60 vCPUs (Intel Xeon).", "Together these used 33 vCPU-hours."]}}